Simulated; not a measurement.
{"formula": "C13H13O5PW", "space_group": "P-1", "property": "band gap", "method": {"name": "HSE06, without phonons or spin–orbit coupling, but for the values that name the coupling", "program": "dft", "known_error": ""}, "notes": ["The change that spin–orbit coupling makes to the gap is from HSE06 made self-consistent with it.", "Coordinates of k are in the reciprocal axes of the conventional cell."], "values": {"band_gap_eV": 3.74, "gap_type": "direct", "valence_top_at": "Γ", "conduction_bottom_at": "Γ", "least_direct_gap_eV": 3.74, "band_gap_with_spin_orbit_eV": 3.69, "least_direct_gap_with_spin_orbit_eV": 3.69}, "structure": {"cell": {"a": 6.489, "b": 8.662, "c": 13.147, "alpha": 71.82, "beta": 85.48, "gamma": 79.98}, "sites": [["W", "2i", 0.1973, 0.4833, 0.3149], ["H", "2i", 0.0039, 0.8583, 0.9349], ["H", "2i", 0.0757, 0.0324, 0.8355], ["H", "2i", 0.1031, 0.0435, 0.4023], ["H", "2i", 0.123, 0.7487, 0.7833], ["H", "2i", 0.2796, 0.8556, 0.042], ["H", "2i", 0.3072, 0.0487, 0.482], ["H", "2i", 0.2975, 0.6012, 0.9718], ["H", "2i", 0.32, 1.0068, 0.6827], ["H", "2i", 0.3553, 0.0291, 0.9438], ["H", "2i", 0.348, 0.9169, 0.3997], ["H", "2i", 0.3725, 0.259, 0.0209], ["H", "2i", 0.3722, -0.0023, 0.1986], ["H", "2i", 0.4816, 0.5763, 0.8692], ["C", "2i", 0.06, 0.6217, 0.6233], ["C", "2i", 0.0617, 0.6865, 0.3475], ["C", "2i", 0.0614, 0.5542, 0.1692], ["C", "2i", 0.1348, 0.9086, 0.8861], ["C", "2i", 0.2355, 0.7951, 0.8191], ["C", "2i", 0.272, 0.0365, 0.4052], ["C", "2i", 0.3176, 0.9064, 0.9567], ["C", "2i", 0.3276, 0.395, 0.4618], ["C", "2i", 0.3857, 0.8919, 0.7399], ["C", "2i", 0.3823, 0.6663, 0.9011], ["C", "2i", 0.4326, 0.1107, 0.1899], ["C", "2i", 0.449, 0.5985, 0.2527], ["C", "2i", 0.4987, 0.2088, 0.0777], ["P", "2i", 0.3587, 0.2045, 0.2972], ["O", "2i", 0.0161, 0.197, 0.6305], ["O", "2i", 0.0222, 0.4097, 0.9106], ["O", "2i", 0.2073, 0.6792, 0.5894], ["O", "2i", 0.3983, 0.3417, 0.5453], ["O", "2i", 0.4152, 0.3297, 0.7815]], "relaxed_in": "r²SCAN+rVV10", "starting_structure": "a measured one from the Crystallography Open Database"}, "ground_state": {"method": "r²SCAN+rVV10", "program": "dft", "energy_above_hull_meV_per_atom": 324, "band_gap_eV": 3.07, "band_gap_with_spin_orbit_eV": 3.03, "magnetic_order": "none"}, "notes_on_the_results": {"notes": ["The conduction bands are as low at a point near k = (0, 0.3, 0), to within 0.01 eV."]}, "run_times": {"this_property": ["HSE06 single point with band energies, 2 runs (66 atoms): 14 s (8 k-points, bands at 1 k-point) and 23 s (12 k-points, bands at 8 k-points) on 32 vCPUs (AMD EPYC).", "HSE06+SOC single point with band energies (66 atoms, 8 k-points, bands at 1 k-point): 3.5 min on 32 vCPUs (Intel Xeon).", "Together these used 2.2 vCPU-hours."]}}